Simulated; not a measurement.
{"title": "A matched pair for the selective deposition of HfO₂: HfCl₄, with PhCOOH as the inhibitor, on W(110) and on Si₃N₄", "precursor": "HfCl₄ [hafnium tetrachloride]", "inhibitor": "PhCOOH [benzoic acid]", "series": ["Selective deposition: HfCl₄ [hafnium tetrachloride], after each inhibitor, on two surfaces. The first is bare W(110), and the second is amorphous Si₃N₄ with 4.3 NH₂ and 4.3 NH per nm²"], "method": "Plane-wave PAW DFT, on periodic slabs. Learned potentials quenched any glass and proposed the poses and paths, and r²SCAN+rVV10 refined the lowest, so it gives the structures, bond lengths and charges. The other functionals' energies are single points on those structures, with hybrids only where the slab has a gap. A lower pose or path may exist, and only a few sorts of first reaction were searched. On a layer those were up to three sorts at what is left of the surface, and one attack on the inhibitor.", "known_errors": "Such calculations failed our test of whether they predict a measured selectivity. A kinetic rule, which we fixed beforehand, turned their energies into a call of growth on one surface, on the other, or with no selectivity. It was right for 22 of 50 published cases (44%), where always saying “no selectivity” is right for 25. Of the 25 selective cases it got 6 and had 3 backwards, and it called 9 of the other 25 selective. Where all the functionals agreed it was right for 19 of 38. On 24 further cases it got 11, as does that same guess. This tests the slabs, the energies and that rule together, and says nothing of any one energy's accuracy. The simpler comparisons of rates that are given here weren't tested themselves, and neither they nor the methods' agreement should be read as a forecast of whether or where a film grows. Each surface is one small, ideal patch, which is taken to stay as it is. A rate is that of the most reactive site that was found, however scarce, so a face with few such sites can seem as reactive as one with many. Steps, grain boundaries, dirt, later reactions, the precursor's decomposition in the gas and the growth of nuclei are left out, so a ratio of first steps' rates isn't a film's selectivity. This method's transition states missed our check against measurements: r²SCAN+rVV10 put 18 of 19, mostly of small molecules on silicon and metals, lower against the gas than experiments do, and was off by 0.38 eV on average (76% of their mean size, or 3.7 decades in a rate at 250 °C), and rev-vdW-DF2 by 0.30 eV (59%). A second check judged r²SCAN+rVV10's mean errors by pass marks that we fixed beforehand. Its measurements are mostly of small molecules, and its desorptions mostly of weakly bound ones, near 200 K. The 55 free-energy barriers to desorption from metals were 22% off, mostly too high, which passes, but is no better than guessing one value for all (rev-vdW-DF2 was 30% off, mostly too low, and misses). Without Au and Ag r²SCAN+rVV10's error is 32%, which would miss. The 31 on bare oxides and graphite were 18% off, which passes (rev-vdW-DF2 was 29% off, and misses). The 20 prefactors of desorption were 1.5 decades off, mostly too high, which only just passes, but is no better than guessing one value for all. The 16 free-energy barriers to a first reaction on metals were 26% off, mostly too low, which misses (rev-vdW-DF2 was 26% off, mostly too low, and misses). The 14 free-energy barriers to a layer's decomposition on metals were 51% off, mostly too high, which misses, and is no better than guessing one value for all (rev-vdW-DF2 was 50% off, and misses). The worst was four times too high, in a perfect layer that left its fragments no free site, and 3 more layers gave no value. The 10 chances that a precursor reacts at a collision were 4.2 decades off, too high in 8, which misses, and is no better than guessing one value for all (rev-vdW-DF2 was 4.0 decades off, too high in 8, and misses). About half of those references are our estimates from the dose that saturates a face, whereas the calculation is for its best site. The 12 chances that H₂ or CH₄ reacts at a collision with a metal were 1.6 decades off, too high in 12, which passes (rev-vdW-DF2 was 1.0 decades off, too high in 10, and passes). The 43 full layers' densities were 27% off, which misses. On metals the outcome was right for 42 of 43 molecules that react on heating, and 18 of 27 that leave whole, which misses. Another 5 of its slowest cases hadn't ended. No rate was checked for a precursor of Mo, Ru or Hf, on a native oxide, or for any precursor on a layer. The Si₃N₄ slab isn't in its lowest form. The values here count from the slab as it was prepared, unless they say otherwise.", "definitions": "Energies are electronic ones, in eV, with no zero-point term. A binding energy, a top and a reaction energy count from the surface and the molecule apart, and are negative where they lie lower. A reaction's top is its highest saddle, or what stands in for one, and its products may lie higher still. Its barrier is that top above the whole molecule's bound state, as it's given. No barrier was searched between that state and the gas or a path's start, so the desorption barrier is taken as the binding's size. A reaction's values are those of the site where its path was followed, and its product may lie lower at another. A table of the fastest reaction's rates takes each method's own fastest at each temperature. But on a layer each reaction's way in from the gas was followed too, and gives the top where it's the harder step. A layer's loss counts from the intact layer, with any co-reactant apart. It's that of one of the better-held molecules, so a weaker one may go sooner, and the last ones later. A method that has no value for it is given r²SCAN+rVV10's in the fates. Those and the uptakes are a freshly dosed layer's, before any co-reactant. A star marks what is bound to the surface, and ·H a molecule or ligand that has taken up a hydrogen.", "rates": {"about": "Rates are by transition-state theory, from each named method's energies on r²SCAN+rVV10's structures, with a value for each temperature. The spread is the range of the methods' logarithms. rev-vdW-DF2 and optB88-vdW are close kin, so their agreement shows little. Gases are ideal, with their translation, rigid rotation, symmetry number and spin. Calculated vibrations are r²SCAN+rVV10's harmonic ones, of the whole molecule and of the surface's light atoms that it engages. A small imaginary one counts as real, and any under 50 cm⁻¹ is raised to that. Vibrations from the clean face are r²SCAN+rVV10's harmonic ones for the same sort of state without the inhibitor, so they leave out any entropy that crowding takes. Estimated vibrations come from a rule of ours, which turns a gas's rigid motions into soft vibrations and is fitted to calculated ones, so their prefactors are only typical ones. On 919 calculated states, most of them outside that fit, it misses the free energy's thermal part by 12% on average (about 13-fold in a rate at 280 °C), and by far more with bulky ligands, so it's shifted to match a like calculated state where there is one. Every site is taken to cover 0.2 nm², to match the calculated one, to ignore its neighbours and to trap each molecule that strikes it while it's empty. Desorption follows from that by detailed balance. “At once” marks a constant over kT/h, about 10¹³ s⁻¹, where this theory fails and no spread is given. A reaction's rate is how fast an unreacted site is converted for good, if that were its only reaction. A product can fall back until its by-product leaves, or until a further step uses it up, which is assumed to take a second. Only the time that a site spends unreacted is counted, so a rate can exceed that step's. A reaction with no barrier, whose product lies below the bound molecule, is taken straight from the gas, with no wait as that molecule, so its rate is an upper limit. A layer's group that leaves as a molecule counts as lost only once it's in the gas. An H atom that splits off an arriving molecule on a metal is assumed not to return. The rate includes the wait for a molecule, so it can't exceed the collisions, and methods that all reach that limit may still differ on the barrier. Tunnelling, other conformers and a weakly bound molecule's free gliding are left out, so the spread isn't the whole error. These are single steps on an ideal face, and not rates of growth.", "celsius": [150, 250, 350], "pressures_Pa": {"precursor": 10, "inhibitor": 100}}, "surfaces": {"W(110)": {"is": "bare W(110)", "work_function_eV": {"r²SCAN+rVV10": 4.99}}, "Si₃N₄": {"is": "amorphous Si₃N₄ with 4.3 NH₂ and 4.3 NH per nm²", "note": "This is one patch of 1.2 nm² of one glass, whose sites differ from each other and from other patches'. Its top has tetrahedra that share an edge, which may be unusually reactive.", "slab's_band_edges_from_the_vacuum_eV": {"r²SCAN+rVV10": {"highest_filled": -4.53, "lowest_empty": -0.76}, "HSE06-D3(BJ)": {"highest_filled": -5.15, "lowest_empty": -0.75}}}}, "precursor_on_the_clean_surfaces": {"W(110)": {"cell": "1.13 nm², 64 atoms before the gas, 3×3 k-points and 510 eV", "whole_molecule": {"held_by": "4 bonds between its Hf and the face's W and 3 bonds between its Cl and the face's W", "shortest_distances_Å": {"its Hf to the face's W": 2.76, "its Cl to the face's W": 2.51}, "its_most_stretched_bond": "Hf–Cl, by 10%", "bader_charge_of_the_bound_molecule_e": -0.65, "binding_energy_eV": {"r²SCAN+rVV10": -3.09, "rev-vdW-DF2": -2.74, "optB88-vdW": -2.7, "spread": "0.39 eV (13%)"}, "vibrations": "calculated", "desorption": {"log10_prefactor_per_second_at_250_C": 17.4, "log10_rate_constant_per_second": {"r²SCAN+rVV10": [-18.1, -11.3, -6.7], "rev-vdW-DF2": [-14.0, -8.0, -3.9], "optB88-vdW": [-13.5, -7.6, -3.6], "spread": [4.6, 3.7, 3.1]}}}, "fastest_reaction_by_r²SCAN+rVV10_at_250_C": {"equation": "HfCl₄ → HfCl₃* + Cl*", "doubts": ["Some of these results are doubtful; see the notes after them."], "sort": "scission of its Hf–Cl bond", "lengths_at_its_top_Å": {"Hf–Cl, parting": 3.27}, "bader_charge_of_the_gas's_atoms_at_its_end_e": -1.16, "barrier_eV": {"r²SCAN+rVV10": 0.07, "rev-vdW-DF2": 0.12, "optB88-vdW": 0.26, "spread": "0.19 eV"}, "top_eV": {"r²SCAN+rVV10": -3.02, "rev-vdW-DF2": -2.62, "optB88-vdW": -2.44, "spread": "0.58 eV (19%)"}, "reaction_energy_eV": {"rev-vdW-DF2": -2.66, "optB88-vdW": -2.48}, "vibrations": "calculated", "log10_prefactor_per_second_at_250_C": 12.2, "notes_on_the_results": {"doubts": ["By r²SCAN+rVV10 at 250 °C its product mostly falls back, so its rate rests on the assumed further step, and would be higher if that is quicker, as when its parts move apart on the metal or one of them desorbs."]}}, "log10_rate_of_the_fastest_reaction_per_site_per_second": {"r²SCAN+rVV10": [-0.8, -0.7, -0.6], "rev-vdW-DF2": [-1.3, -1.1, -1.0], "optB88-vdW": [-3.1, -2.6, -2.2], "spread": [2.3, 1.9, 1.6]}}, "Si₃N₄": {"cell": "1.16 nm², 105 atoms before the gas, 1×1 k-points and 510 eV", "whole_molecule": {"held_by": "2 bonds between its Hf and the face's N and 1 hydrogen bond between its Cl and the face's H", "shortest_distances_Å": {"its Hf to the face's N": 2.32, "its Cl to the face's H": 2.37}, "its_most_stretched_bond": "Hf–Cl, by 7%", "bader_charge_of_the_bound_molecule_e": -0.2, "binding_energy_eV": {"r²SCAN+rVV10": -2.08, "rev-vdW-DF2": -1.84, "optB88-vdW": -2.03, "HSE06-D3(BJ)": -2.35, "ωB97M-V": -2.29, "spread": "0.51 eV (25%)"}, "vibrations": "calculated", "desorption": {"log10_prefactor_per_second_at_250_C": 17.7, "log10_rate_constant_per_second": {"r²SCAN+rVV10": [-5.6, -1.1, 1.9], "rev-vdW-DF2": [-2.8, 1.1, 3.8], "optB88-vdW": [-5.0, -0.7, 2.3], "HSE06-D3(BJ)": [-8.9, -3.8, -0.3], "ωB97M-V": [-8.2, -3.2, 0.1], "spread": [6.1, 4.9, 4.1]}}}, "fastest_reaction_by_r²SCAN+rVV10_at_250_C": {"equation": "N–H* + HfCl₄ → N–HfCl₃* + HCl", "sort": "exchange of its Cl with the face's N–H", "lengths_at_its_top_Å": {"N–H, parting": 1.52, "Hf–Cl, parting": 4.18, "Hf–N, forming": 2.13}, "barrier_eV": {"r²SCAN+rVV10": 0.79, "rev-vdW-DF2": 0.77, "optB88-vdW": 0.8, "HSE06-D3(BJ)": 0.85, "ωB97M-V": 0.97, "spread": "0.20 eV (25%)"}, "top_eV": {"r²SCAN+rVV10": -1.29, "rev-vdW-DF2": -1.07, "optB88-vdW": -1.22, "HSE06-D3(BJ)": -1.5, "ωB97M-V": -1.33, "spread": "0.43 eV (33%)"}, "reaction_energy_with_the_by_product_in_the_gas_eV": {"r²SCAN+rVV10": -0.81, "rev-vdW-DF2": -0.64, "optB88-vdW": -0.76, "HSE06-D3(BJ)": -1.02, "ωB97M-V": -0.99, "spread": "0.38 eV (47%)"}, "desorption_barrier_of_the_by_product_eV": {"r²SCAN+rVV10": 0.48, "rev-vdW-DF2": 0.44, "optB88-vdW": 0.48, "HSE06-D3(BJ)": 0.49, "ωB97M-V": 0.37, "spread": "0.12 eV (25%)"}, "vibrations": "calculated", "log10_prefactor_per_second_at_250_C": 12.0}, "log10_rate_of_the_fastest_reaction_per_site_per_second": {"r²SCAN+rVV10": [2.4, 4.0, 4.1], "rev-vdW-DF2": [3.1, 4.1, 4.1], "optB88-vdW": [2.3, 4.0, 4.1], "HSE06-D3(BJ)": [1.6, 3.9, 4.1], "ωB97M-V": [1.7, 3.7, 4.0], "spread": [1.5, 0.4, 0.1]}}}, "inhibitor_on_the_clean_surfaces": {"W(110)": {"cell": "1.13 nm², 64 atoms before the gas, 3×3 k-points and 540 eV", "whole_molecule": {"held_by": "2 bonds between its O and the face's W and 12 bonds between its C and the face's W", "shortest_distances_Å": {"its O to the face's W": 2.05, "its C to the face's W": 2.19}, "its_most_stretched_bond": "O–C, by 10%", "bader_charge_of_the_bound_molecule_e": -1.86, "binding_energy_eV": {"r²SCAN+rVV10": -4.4, "rev-vdW-DF2": -3.76, "optB88-vdW": -3.42, "spread": "0.98 eV (22%)"}, "vibrations": "calculated", "desorption": {"log10_prefactor_per_second_at_250_C": 20.3, "log10_rate_constant_per_second": {"r²SCAN+rVV10": [-33.0, -22.8, -15.9], "rev-vdW-DF2": [-25.4, -16.7, -10.8], "optB88-vdW": [-21.3, -13.3, -8.0], "spread": [11.7, 9.5, 7.9]}}}, "fastest_reaction_by_r²SCAN+rVV10_at_250_C": {"equation": "PhCOOH → C₇H₅O₂* + H*, by O–H scission", "doubts": ["Some of these results are doubtful; see the notes after them."], "sort": "scission of its O–H bond", "lengths_at_its_top_Å": {"O–H, parting": 1.25}, "bader_charge_of_the_gas's_atoms_at_its_end_e": -2.74, "barrier_eV": {"r²SCAN+rVV10": 0.43, "rev-vdW-DF2": 0.38, "optB88-vdW": 0.42, "spread": "0.05 eV (12%)"}, "top_eV": {"r²SCAN+rVV10": -3.97, "rev-vdW-DF2": -3.38, "optB88-vdW": -3.0, "spread": "0.97 eV (24%)"}, "vibrations": "calculated", "log10_prefactor_per_second_at_250_C": 13.1, "notes_on_the_results": {"doubts": ["Its reaction energy is that of a lower form of the product, to which no way was calculated."]}}, "log10_rate_of_the_fastest_reaction_per_site_per_second": {"r²SCAN+rVV10": [5.4, 5.3, 5.3], "rev-vdW-DF2": [5.4, 5.3, 5.3], "optB88-vdW": [5.4, 5.3, 5.3], "spread": [0.0, 0.0, 0.0]}, "other_reactions": [{"equation": "PhCOOH → C₇H₅O₂* + H*, by C–H scission"}]}, "Si₃N₄": {"cell": "1.16 nm², 105 atoms before the gas, 1×1 k-points and 540 eV", "whole_molecule": {"held_by": "1 hydrogen bond between its H and the face's N and 2 hydrogen bonds between its O and the face's H", "shortest_distances_Å": {"its H to the face's N": 1.52, "its O to the face's H": 1.91}, "its_most_stretched_bond": "O–H, by 11%", "bader_charge_of_the_bound_molecule_e": -0.1, "binding_energy_eV": {"r²SCAN+rVV10": -1.18, "rev-vdW-DF2": -1.09, "optB88-vdW": -1.27, "HSE06-D3(BJ)": -1.24, "ωB97M-V": -1.13, "spread": "0.18 eV (15%)"}, "vibrations": "calculated", "desorption": {"log10_prefactor_per_second_at_250_C": 18.3, "log10_rate_constant_per_second": {"r²SCAN+rVV10": [4.8, 7.4, 9.1], "rev-vdW-DF2": [5.8, 8.2, 9.8], "optB88-vdW": [3.7, 6.5, 8.4], "HSE06-D3(BJ)": [4.1, 6.8, 8.7], "ωB97M-V": [5.3, 7.8, 9.5], "spread": [2.1, 1.7, 1.4]}}}, "fastest_reaction_by_r²SCAN+rVV10_at_250_C": {"equation": "NH₂* + PhCOOH → C₇H₅O₂* + NH₃", "sort": "condensation of its O–H with the face's N–H group", "lengths_at_its_top_Å": {"O–H, parting": 2.55, "H–N, forming": 1.01, "Si–O, forming": 1.71}, "barrier_eV": {"r²SCAN+rVV10": 0.9, "rev-vdW-DF2": 0.88, "optB88-vdW": 0.86, "HSE06-D3(BJ)": 0.94, "ωB97M-V": 0.82, "spread": "0.12 eV (13%)"}, "top_eV": {"r²SCAN+rVV10": -0.27, "rev-vdW-DF2": -0.21, "optB88-vdW": -0.41, "HSE06-D3(BJ)": -0.29, "ωB97M-V": -0.31, "spread": "0.20 eV (74%)"}, "desorption_barrier_of_the_by_product_eV": {"r²SCAN+rVV10": 0.59, "rev-vdW-DF2": 0.54, "optB88-vdW": 0.57, "HSE06-D3(BJ)": 0.58, "ωB97M-V": 0.54, "spread": "0.05 eV (8%)"}, "vibrations": "calculated", "log10_prefactor_per_second_at_250_C": 12.8}, "log10_rate_of_the_fastest_reaction_per_site_per_second": {"r²SCAN+rVV10": [2.5, 1.4, 1.1], "rev-vdW-DF2": [1.0, 0.9, 0.7], "optB88-vdW": [3.1, 2.7, 2.2], "HSE06-D3(BJ)": [2.6, 1.6, 1.3], "ωB97M-V": [2.5, 1.8, 1.5], "spread": [2.1, 1.8, 1.5]}, "other_reactions": [{"equation": "PhCOOH → C₇H₅O₂* + H*", "notes_on_the_results": {"doubts": ["No barrier was found.", "At 250 °C its product mostly falls back."]}}, {"equation": "PhCOOH → C₇H₅O₂* + H*, by O–H scission, opening one of the face's Si–N bonds", "doubts": ["Some of these results are doubtful; see the notes after them."], "r²SCAN+rVV10": {"top_eV": -0.72}, "notes_on_the_results": {"doubts": ["At 250 °C its product mostly falls back.", "One of its bonds parts where no saddle was located, so its saddle is that of another stage."]}}]}}, "inhibitor_layers": {"W(110)": {"form": "a layer of C₇H₅O₂ from PhCOOH, held by O–W and C–W bonds (PhCOOH → C₇H₅O₂* + ½ H₂)", "molecules_in_the_cell": 3, "molecules_per_nm2": 2.0, "height_Å": 2.9, "bonds_to_the_face": {"O–W": {"for_each_molecule": 2.0, "mean_Å": 2.04}, "C–W": {"for_each_molecule": 11.7, "mean_Å": 2.44}}, "share_of_the_face_hidden_from_above": 0.88, "widest_opening_from_above_Å": 1.3, "widest_opening_with_one_missing_Å": 6.6, "energy_of_adding_the_first_eV": {"r²SCAN+rVV10": -4.4, "rev-vdW-DF2": -3.9, "optB88-vdW": -3.66, "spread": "0.74 eV (17%)"}}, "Si₃N₄": {"form": "a layer of C₇H₅O₂ from PhCOOH, held by O–Si bonds, in place of some of the face's NH₂ (PhCOOH + NH₂* → C₇H₅O₂* + NH₃)", "molecules_in_the_cell": 5, "molecules_per_nm2": 4.3, "height_Å": 5.5, "bonds_to_the_face": {"O–Si": {"for_each_molecule": 1.0, "mean_Å": 1.67}}, "hydrogen_bonds": {"the face's N–H to its O": {"for_each_molecule": 0.4, "mean_Å": 2.0}}, "share_of_the_face_hidden_from_above": 0.97, "widest_opening_from_above_Å": 0.7, "widest_opening_with_one_missing_Å": 2.5, "face's_protons_left_in_the_cell": {"N–H": 5}, "energy_of_adding_the_first_eV": {"r²SCAN+rVV10": -0.93, "rev-vdW-DF2": -0.85, "optB88-vdW": -1.02, "HSE06-D3(BJ)": -0.96, "ωB97M-V": -1.01, "spread": "0.17 eV (18%)"}, "loss_by_heat": {"equation": "C₇H₅O₂* + H* → PhCOOH", "doubts": ["Some of these results are doubtful; see the notes after them."], "top_eV": {"r²SCAN+rVV10": 2.51, "rev-vdW-DF2": 2.26, "optB88-vdW": 2.32, "HSE06-D3(BJ)": 2.5, "ωB97M-V": 2.63, "spread": "0.37 eV (15%)"}, "note": "In r²SCAN+rVV10 its top is crossed far faster than this, and the rate is set by the escape of what leaves.", "reaction_energy_with_the_by_product_adsorbed_eV": {"r²SCAN+rVV10": 2.47, "rev-vdW-DF2": 2.2, "optB88-vdW": 2.27, "HSE06-D3(BJ)": 2.46, "ωB97M-V": 2.61, "spread": "0.41 eV (17%)"}, "reaction_energy_with_the_by_product_in_the_gas_eV": {"r²SCAN+rVV10": 3.58, "rev-vdW-DF2": 3.15, "optB88-vdW": 3.58, "HSE06-D3(BJ)": 3.49, "ωB97M-V": 3.85, "spread": "0.70 eV (20%)"}, "vibrations": "calculated", "log10_rate_per_molecule_per_second": {"r²SCAN+rVV10": [-22.4, -14.4, -9.1], "rev-vdW-DF2": [-17.3, -10.3, -5.6], "optB88-vdW": [-22.5, -14.5, -9.1], "HSE06-D3(BJ)": [-21.4, -13.6, -8.4], "ωB97M-V": [-25.6, -17.1, -11.3], "spread": [8.3, 6.8, 5.7]}, "notes_on_the_results": {"doubts": ["Its saddle is very loose, or another motion's.", "The layer is crowded, in that its weakest molecule gains 0.3 eV less than a lone one in r²SCAN+rVV10. Any one molecule's loss can relieve that, so a fast loss may only thin the layer."]}}}}, "precursor_on_a_full_layer": {"W(110)": {"cell": "1.48 nm², with 126 atoms in the slab and its layer, 2×2 k-points and a cutoff of 540 eV", "doubts": ["Some of these results are doubtful; see the notes after them."], "whole_molecule": {"held_by": "bonding of its Hf to an inhibitor's O and bonding of its Cl to the face's W", "shortest_distances_Å": {"its Cl to the face's W": 2.59, "its Hf to an inhibitor's O": 2.07}, "height_of_its_Hf_above_the_undisturbed_layer's_highest_heavy_atom_Å": 2.3, "bader_charge_of_the_bound_molecule_e": -0.08, "binding_energy_eV": {"r²SCAN+rVV10": -0.83, "rev-vdW-DF2": -0.68, "optB88-vdW": -0.92, "spread": "0.24 eV (29%)"}, "vibrations": "estimated", "desorption": {"log10_prefactor_per_second_at_250_C": 18.3, "log10_rate_constant_per_second": {"r²SCAN+rVV10": [9.1, 10.9, 12.1], "rev-vdW-DF2": [10.9, 12.3, "at once"], "optB88-vdW": [8.1, 10.1, 11.4], "spread": [2.8, 2.2, null]}}}, "fastest_reaction_by_r²SCAN+rVV10_at_250_C": {"equation": "HfCl₄ → HfCl₃* + Cl*", "doubts": ["Some of these results are doubtful; see the notes after them."], "sort": "scission of its Hf–Cl bond", "reaction_energy_eV": {"r²SCAN+rVV10": -0.84, "rev-vdW-DF2": -0.66, "optB88-vdW": -0.86, "spread": "0.20 eV (24%)"}, "vibrations": "from the clean face and estimated", "notes_on_the_results": {"doubts": ["A constrained structure stands in for its transition state, so its rate is rough. By r²SCAN+rVV10 at 250 °C its product mostly falls back, so its rate rests on the assumed further step, and would be higher if that is quicker.", "No top was located before its product, and none is given. A constrained structure beyond that product stands in for one in its rates, which would be about the same without it.", "The search moved inhibitors by up to 3.2 Å across the face, and the energies include that. No barrier to those moves was calculated, so the layer may block more than this shows."]}}, "log10_rate_of_the_fastest_reaction_per_site_per_second": {"r²SCAN+rVV10": [-4.9, -6.6, -7.8], "rev-vdW-DF2": [-7.1, -8.4, -9.3], "optB88-vdW": [-4.7, -6.4, -7.6], "spread": [2.4, 2.0, 1.7]}, "notes_on_the_results": {"doubts": ["The search moved inhibitors by up to 2.8 Å across the face, and the energies include that. No barrier to those moves was calculated, so the layer may block more than this shows."]}}, "Si₃N₄": {"cell": "1.16 nm², with 160 atoms in the slab and its layer, 1×1 k-points and a cutoff of 540 eV", "whole_molecule": {"held_by": "no bond or hydrogen bond, going by distances", "shortest_distances_Å": {"its Hf to an inhibitor's H": 2.99}, "height_of_its_Hf_above_the_undisturbed_layer's_highest_heavy_atom_Å": 1.7, "bader_charge_of_the_bound_molecule_e": -0.01, "binding_energy_eV": {"r²SCAN+rVV10": -0.41, "rev-vdW-DF2": -0.33, "optB88-vdW": -0.54, "HSE06-D3(BJ)": -0.51, "ωB97M-V": -0.49, "spread": "0.21 eV (51%)"}, "vibrations": "estimated", "desorption": {"log10_rate_constant_per_second": {"r²SCAN+rVV10": ["at once", "at once", "at once"], "rev-vdW-DF2": ["at once", "at once", "at once"], "optB88-vdW": [11.4, 12.4, 13.0], "HSE06-D3(BJ)": [11.8, 12.7, "at once"], "ωB97M-V": [12.0, 12.9, "at once"]}}}, "fastest_reaction_by_r²SCAN+rVV10_at_250_C": {"equation": "[C₇H₅O₂]* + HfCl₄ → Cl* + [C₇H₅O₂]HfCl₃, where the inhibitor's group is in square brackets", "doubts": ["Its way in between the inhibitors wasn't followed all the way from the gas, and may have a higher point."], "sort": "an attack at the O that anchors the inhibitor, with a ligand going to the face's Si", "lengths_at_its_top_Å": {"Hf–Cl, parting": 2.55, "O–Si, parting": 2.14, "Hf–O, forming": 2.15, "Cl–Si, forming": 2.2}, "barrier_eV": {"r²SCAN+rVV10": 2.78, "rev-vdW-DF2": 2.88, "optB88-vdW": 2.96, "HSE06-D3(BJ)": 2.76, "ωB97M-V": 2.52, "spread": "0.44 eV (16%)"}, "top_eV": {"r²SCAN+rVV10": 2.37, "rev-vdW-DF2": 2.55, "optB88-vdW": 2.42, "HSE06-D3(BJ)": 2.25, "ωB97M-V": 2.04, "spread": "0.51 eV (22%)"}, "reaction_energy_with_the_by_product_in_the_gas_eV": {"r²SCAN+rVV10": 0.34, "rev-vdW-DF2": 0.27, "optB88-vdW": 0.52, "HSE06-D3(BJ)": 0.35, "ωB97M-V": 0.44, "spread": "0.25 eV (74%)"}, "desorption_barrier_of_the_by_product_eV": "The products lie under 0.1 eV higher apart than where the path ended, which may be a strained state.", "vibrations": "estimated", "log10_prefactor_per_second_at_250_C": 10.8}, "log10_rate_of_the_fastest_reaction_per_site_per_second": {"r²SCAN+rVV10": [-30.3, -24.9, -21.2], "rev-vdW-DF2": [-32.4, -26.6, -22.6], "optB88-vdW": [-30.9, -25.4, -21.6], "HSE06-D3(BJ)": [-28.9, -23.7, -20.2], "ωB97M-V": [-26.3, -21.6, -18.4], "spread": [6.1, 5.0, 4.2]}}}, "precursor_on_a_layer_with_one_molecule_missing": {"W(110)": {"cell": "1.48 nm², with 112 atoms in the slab and its layer, 2×2 k-points and a cutoff of 540 eV", "not_searched": ["No further reaction was searched, since in the learned potential the precursor reacts freely with the face itself."], "whole_molecule": {"held_by": "bonding of its Hf to the face's W and bonding of its Cl to the face's W", "shortest_distances_Å": {"its Cl to the face's W": 2.56, "its Hf to the face's W": 2.54}, "height_of_its_Hf_above_the_undisturbed_layer's_highest_heavy_atom_Å": 0.1, "bader_charge_of_the_bound_molecule_e": -0.84, "binding_energy_eV": {"r²SCAN+rVV10": -3.54, "rev-vdW-DF2": -3.14, "optB88-vdW": -3.18, "spread": "0.40 eV (11%)"}, "vibrations": "estimated", "desorption": {"log10_prefactor_per_second_at_250_C": 18.3, "log10_rate_constant_per_second": {"r²SCAN+rVV10": [-23.1, -15.2, -9.8], "rev-vdW-DF2": [-18.4, -11.4, -6.6], "optB88-vdW": [-18.8, -11.7, -6.9], "spread": [4.7, 3.8, 3.2]}}}, "fastest_reaction_by_r²SCAN+rVV10_at_250_C": {"equation": "HfCl₄ → its products* (Hf–Cl parted)", "doubts": ["Some of these results are doubtful; see the notes after them."], "sort": "the reaction of a pose as DFT relaxed it", "reaction_energy_eV": {"r²SCAN+rVV10": -3.67, "rev-vdW-DF2": -3.23, "optB88-vdW": -3.17, "spread": "0.50 eV (14%)"}, "vibrations": "estimated", "notes_on_the_results": {"doubts": ["No barrier was found on the path to its product, so its rate is an upper limit.", "That nothing hinders its way from the gas is the learned potential's finding alone."]}}, "log10_rate_of_the_fastest_reaction_per_site_per_second": {"r²SCAN+rVV10": [4.2, 4.1, 4.1], "rev-vdW-DF2": [4.2, 4.1, 4.1], "optB88-vdW": [4.2, 4.1, 4.1], "spread": [0.0, 0.0, 0.0]}, "other_reactions": [{"equation": "HfCl₄ → HfCl₃* + Cl*", "r²SCAN+rVV10": {"reaction_energy_eV": -3.14}, "notes_on_the_results": {"doubts": ["At 250 °C its product mostly falls back."]}}]}, "Si₃N₄": {"cell": "1.16 nm², with 149 atoms in the slab and its layer, 1×1 k-points and a cutoff of 540 eV", "whole_molecule": {"held_by": "no bond or hydrogen bond, going by distances", "shortest_distances_Å": {"its Hf to an inhibitor's C": 3.69}, "height_of_its_Hf_above_the_undisturbed_layer's_highest_heavy_atom_Å": 0.5, "bader_charge_of_the_bound_molecule_e": -0.02, "binding_energy_eV": {"r²SCAN+rVV10": -0.61, "rev-vdW-DF2": -0.51, "optB88-vdW": -0.76, "HSE06-D3(BJ)": -0.76, "ωB97M-V": -0.73, "spread": "0.25 eV (41%)"}, "vibrations": "estimated", "desorption": {"log10_prefactor_per_second_at_250_C": 16.5, "log10_rate_constant_per_second": {"r²SCAN+rVV10": [10.6, 11.7, 12.5], "rev-vdW-DF2": [11.7, 12.6, "at once"], "optB88-vdW": [8.8, 10.3, 11.2], "HSE06-D3(BJ)": [8.7, 10.2, 11.2], "ωB97M-V": [9.1, 10.6, 11.5], "spread": [3.0, 2.4, null]}}}, "fastest_reaction_by_r²SCAN+rVV10_at_250_C": {"equation": "N–H* + HfCl₄ → N–HfCl₃* + HCl", "sort": "exchange of its Cl with the face's N–H", "lengths_at_its_top_Å": {"N–H, parting": 1.96, "Hf–Cl, parting": 3.28, "Hf–N, forming": 2.07}, "barrier_eV": {"r²SCAN+rVV10": 1.66, "rev-vdW-DF2": 1.77, "optB88-vdW": 1.75, "HSE06-D3(BJ)": 1.7, "ωB97M-V": 1.6, "spread": "0.17 eV (10%)"}, "top_eV": {"r²SCAN+rVV10": 1.06, "rev-vdW-DF2": 1.25, "optB88-vdW": 0.99, "HSE06-D3(BJ)": 0.94, "ωB97M-V": 0.87, "spread": "0.38 eV (36%)"}, "reaction_energy_with_the_by_product_in_the_gas_eV": {"r²SCAN+rVV10": 0.51, "rev-vdW-DF2": 0.66, "optB88-vdW": 0.45, "HSE06-D3(BJ)": 0.36, "ωB97M-V": 0.34, "spread": "0.32 eV (63%)"}, "desorption_barrier_of_the_by_product_eV": "The products lie under 0.1 eV higher apart than where the path ended, which may be a strained state.", "vibrations": "from the clean face and estimated", "log10_prefactor_per_second_at_250_C": 10.8}, "log10_rate_of_the_fastest_reaction_per_site_per_second": {"r²SCAN+rVV10": [-14.0, -11.7, -10.1], "rev-vdW-DF2": [-16.3, -13.6, -11.7], "optB88-vdW": [-13.2, -11.0, -9.5], "HSE06-D3(BJ)": [-12.6, -10.6, -9.2], "ωB97M-V": [-11.8, -9.9, -8.6], "spread": [4.5, 3.7, 3.1]}, "other_reactions": [{"equation": "[C₇H₅O₂]* + HfCl₄ → Cl* + [C₇H₅O₂]HfCl₃, where the inhibitor's group is in square brackets", "r²SCAN+rVV10": {"reaction_energy_with_the_by_product_in_the_gas_eV": 0.3}}]}}, "comparison": {"about": "These are calculated steps on ideal slabs, and no forecast of whether or where a film grows, even where the methods agree. A rule that we built on such steps called 22 of 50 published cases of selective deposition rightly (44%), where always saying “no selectivity” gets 25. What follows comes from the same states as the rates above. The precursor's uptake is how often an empty site gains it for at least a second. Where the bound molecule stays that long, every collision is assumed to count, less any that a calculated saddle before that state turns back. Otherwise it's the collisions times the chance of its likeliest reaction that leaves its central atom there. It has a range where a product can fall back or carry that atom off, or where the whole molecule, if it ignored its neighbours, would fill most sites but leaves within a second, as the further step that uses that state up takes a second or no time. Where r²SCAN+rVV10 has a by-product leave within that second, its calculated exit is the further step, and gives no range. By our own criterion the inhibitor stays where a lone molecule takes the layer's form within 100 s at 100 Pa, and then can't return to the gas within a second. A form that loses an H to a metal, or an acidic one to a bare metallic nitride's N or a metal's adsorbed O (whose hop to the metal is assumed), stays instead unless it's over 0.2 eV uphill in free energy, with that H adsorbed or gone as H₂ at 0.1 Pa, and always where we lack the H's energy. The layer is then taken to be complete, unless heat removes one of its molecules, or takes one over the top of a scission on a metal (other than a β hydrogen's), within a second, which may only thin it, and the precursor then has no rate. Nor has it where a form that wouldn't last crosses such a top, or loses one of two fragments other than H, sooner than it returns to the gas. Otherwise, where no form stays the surface is taken to be clean, though a few molecules may still break there, and where only another form does, whose layer wasn't calculated, the precursor has no rate. A layer is full by our own cut-off on what a further molecule gains, and a missing molecule's site is as it was before the inhibitor came. Further bonds, cross-links and reactions of a molecule's leftover ligands are left out, and only a few sorts of loss were searched. A form that has given off a by-product is assumed not to return, though on a hydroxylated oxide it might, by taking a neighbouring OH's proton.", "the_inhibitor's_fate": {"W(110)": {"note": "These leave out its decomposition, which has no calculated rate.", "r²SCAN+rVV10": ["stays unless it decomposes", "stays unless it decomposes", "stays unless it decomposes"], "rev-vdW-DF2": ["stays unless it decomposes", "stays unless it decomposes", "stays unless it decomposes"], "optB88-vdW": ["stays unless it decomposes", "stays unless it decomposes", "stays unless it decomposes"]}, "Si₃N₄": {"r²SCAN+rVV10": ["stays", "stays", "stays"], "rev-vdW-DF2": ["stays", "stays", "stays"], "optB88-vdW": ["stays", "stays", "stays"], "HSE06-D3(BJ)": ["stays", "stays", "stays"], "ωB97M-V": ["stays", "stays", "stays"]}}, "log10_of_the_precursor's_uptake_on_W(110)_over_that_on_Si₃N₄": {"without the inhibitor": {"r²SCAN+rVV10": [0.0, 0.0, 0.0], "rev-vdW-DF2": [0.0, 0.0, 0.0], "optB88-vdW": [0.0, 0.0, 0.0], "spread": [0.0, 0.0, 0.0]}}, "at_250_C": {"the inhibitor": "By r²SCAN+rVV10, on W(110) the inhibitor stays unless it decomposes, and on Si₃N₄ it stays. On W(110) one more molecule would still lower the free energy, by about 0.5 eV, so a real layer may be denser, and may block better. On W(110) no rate is given for the layer's loss by heat or H₂O. On Si₃N₄ no rate is given for the layer's loss by H₂O.", "without the inhibitor": "By r²SCAN+rVV10, on W(110) the precursor binds by 3.1 eV and stays, and is assumed to be taken up at every collision, which is an upper limit, as any barrier on its way in is left out. On Si₃N₄ the precursor binds by 2.1 eV and stays, and is assumed to be taken up at every collision, which is an upper limit, as any barrier on its way in is left out. Its calculated uptake is within tenfold on the two by all 3 methods. It's over 1 s⁻¹ on both by all 3 methods."}}}